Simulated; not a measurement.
{"formula": "SmOCl", "space_group": "P4/nmm", "property": "quasiparticle band gap", "method": {"name": "G₀W₀ from r²SCAN, without phonons or spin–orbit coupling", "program": "our DFT code", "known_error": "In our tests on five crystals with 4f electrons in the core, to which it gave 4 to 7 eV, G₀W₀ from r²SCAN lay 0.4 to 2.2 eV above the measured gap, mostly an edge of absorption, which real 4f levels can lower."}, "notes": ["The 4f electrons of Sm are held in the core, so this is the gap between the other bands, and any 4f level inside it is missed. There is no harder PAW file with that core, so every run has the usual one for Sm.", "Excitons absorb light below this gap: by some tens of meV in a covalent semiconductor, by up to several tenths of an eV in an oxide, and by 1 to 4 eV where molecular ions or separate groups, such as NO₂⁻ or VO₄³⁻, hold them.", "Our DFT code gives the quasiparticle levels, and our own scripts extrapolate them in plane waves and k-points and interpolate them onto a denser mesh of k-points.", "Coordinates of k are in the reciprocal axes of the conventional cell.", "The remaining notes are on the crystal's structure and ground state.", "Sm is calculated as trivalent, with its 4f electrons held in the core, so their moment and levels are left out. Its PAW file is pslibrary's, regenerated with an added f projector that was set by agreement with VASP.", "Sm's empty 4f level may really lie below the conduction band, and narrow the gap."], "caution": "Some of these results are doubtful; see the notes after them.", "structure": {"origin_choice": 2, "cell": {"a": 3.985, "c": 6.743}, "sites": [["Sm", "2c", 0.25, 0.25, 0.1719], ["O", "2a", 0.75, 0.25, 0], ["Cl", "2c", 0.25, 0.25, 0.6285]], "relaxed_in": "r²SCAN", "starting_structure": "a measured one from the Crystallography Open Database"}, "values": {"band_gap_eV": 6.97, "gap_type": "indirect, but nearly direct", "valence_top_at": "near k = (0.22, 0.22, 0)", "conduction_bottom_at": "Γ", "least_direct_gap_eV": 7.02, "least_direct_gap_at": "Γ", "numerical_error_eV": 0.08, "quasiparticle_weight_at_valence_top": 0.78, "quasiparticle_weight_at_conduction_bottom": 0.85, "gap_between_the_same_states_in_r²SCAN_eV": 5.37, "gap_between_the_same_states_with_bare_exchange_eV": 14.5}, "measured": ["Measured: optical gap 4.74 eV (tetragonal layered, DyOCl-type, powder, diffuse reflectance spectroscopy)."], "ground_state": {"method": "r²SCAN", "program": "our DFT code", "energy_above_hull_meV_per_atom": 0, "band_gap_eV": 5.34, "magnetic_order_without_4f_moments": "none"}, "notes_on_the_results": {"notes": ["Other k-points, in another valley or along a flat band, lie so near an edge in energy that whether the gap is direct is too close to tell. Taken at face value, the valence band is 0.01 eV lower at a point near k = (0.28, 0.28, 0.5) than at a point near k = (0.22, 0.22, 0).", "In r²SCAN the valence-band top is at Γ, where G₀W₀'s band is too near its own top to tell which is higher.", "On 64 k-points, with the screening and the empty bands cut off at 100 eV, G₀W₀'s gap is an unconverged 6.42 eV. Extrapolating the mesh, from 32 and 64 points, changes that by 0.00 eV. Extrapolating the basis, by runs with harder PAW files and cutoffs of up to 400 eV on a coarser mesh, and by a remainder that is fitted to higher cutoffs in small cells, changes it by +0.56 eV. An edge lies between the mesh's points, where the correction is interpolated. The numerical error is about ±0.08 eV, mostly from the basis.", "The remaining notes are on the crystal's structure and ground state.", "Only estimates put some other structures of this formula higher, so one may still be lower. They rest partly on a stored DFT result in VASP's r²SCAN, shifted by a fit to the scale of our DFT code's r²SCAN, and partly on a structure that a learned potential relaxed, and DFT didn't."]}, "run_times": {"this_property": ["Our DFT code, G₀W₀@r²SCAN quasiparticle energies with their ground state, 6 runs (6 atoms): from 7 s (4 k-points, 539 bands, 165 eV screening cutoff) to 2.1 min (4 k-points, 1,969 bands, 400 eV screening cutoff) on 4 vCPUs, summing to 4.0 min.", "Our DFT code, r²SCAN single point with band energies (6 atoms, 96 k-points, bands at 11 k-points): 5 s on 4 vCPUs (Intel Xeon).", "Together these used 16 vCPU-minutes."]}}